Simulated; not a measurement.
{"material": "amorphous Hf₈₅Y₁₅ oxide", "nominal_atomic_percent": {"Hf": 29.06, "O": 65.81, "Y": 5.13}, "how_its_cells_were_made": "The learned potential PET-MAD-S 1.6 cooled 6 melts of about 100 atoms (starting temperature 4300 to 4400 K) at 94 to 290 K/ps, with its pressure corrected to DFT's, to 45% of their starting temperature, and then to 300 K in a few ps. VASP, in r²SCAN+rVV10 without spin, then relaxed each glass's atoms and volume at 0 K. Springs kept the hot anions from pairing. So fast a quench leaves more disorder than a real glass has, and the composition may really crystallise or unmix.", "cell": "Number 6 of 6. One cell's values scatter about the glass's.", "atoms_in_the_cell": {"Hf": 29, "O": 64, "Y": 4}, "structure": {"method": "A learned potential's quench, last relaxed in r²SCAN+rVV10 by our DFT code.", "cubic_cell_side_angstrom": 10.655, "positions_angstrom": {"Hf": [[5.81, 5.34, 7.13], [1.69, 10.5, 2.17], [5.85, 7.08, 9.94], [0.93, 4.5, 6.49], [2.84, 7.93, 0.49], [4.55, 7.32, 3.75], [4.2, 4.44, 4.48], [0.18, 2.53, 9.73], [5.3, 10.14, 0.2], [7.92, 1.52, 8.98], [10.04, 1.07, 6.82], [2.44, 0.21, 9.43], [10.51, 5.34, 0.88], [10.28, 8.58, 10.46], [1.04, 7.82, 7.57], [1.3, 6.92, 3.64], [6.76, 9.6, 4.86], [8.59, 4.63, 8.32], [5.24, 2.9, 10.13], [10.35, 3.41, 3.66], [3.54, 2.73, 7.23], [10.17, 9.51, 4.43], [2.58, 5.12, 9.46], [2.6, 2.88, 1.38], [2.72, 10.34, 5.18], [5.25, 1.75, 2.74], [6.81, 4.79, 2.25], [4.58, 9.0, 7.27], [7.15, 2.61, 5.32]], "O": [[2.66, 3.73, 5.68], [0.9, 1.04, 8.38], [6.66, 8.88, 9.66], [9.19, 1.77, 10.62], [7.59, 4.52, 6.33], [3.28, 0.48, 3.34], [9.91, 7.95, 8.55], [6.19, 1.03, 9.8], [5.17, 7.22, 7.8], [5.27, 6.02, 5.37], [4.19, 1.61, 0.93], [2.54, 8.98, 6.83], [6.95, 3.43, 9.02], [4.42, 4.38, 8.39], [6.33, 2.98, 1.28], [9.32, 4.2, 2.08], [7.83, 5.96, 3.43], [0.19, 7.85, 5.77], [3.17, 9.99, 0.63], [5.01, 5.6, 2.82], [9.56, 2.72, 8.15], [1.95, 6.06, 7.62], [8.3, 9.76, 3.5], [4.97, 8.23, 0.78], [4.48, 9.03, 5.13], [1.03, 8.8, 1.26], [9.1, 10.65, 8.48], [9.47, 7.0, 0.66], [8.63, 2.34, 3.95], [0.22, 5.19, 4.63], [1.32, 3.89, 0.12], [9.95, 5.51, 7.16], [1.09, 2.5, 2.69], [6.27, 9.91, 6.88], [7.82, 1.66, 6.89], [6.06, 3.48, 3.77], [10.59, 2.84, 5.76], [6.19, 8.33, 3.35], [2.9, 6.17, 4.6], [6.3, 0.22, 1.8], [8.98, 10.21, 5.92], [1.72, 3.56, 8.19], [4.17, 9.86, 9.02], [7.67, 7.96, 5.77], [1.51, 9.01, 9.35], [3.68, 1.89, 9.08], [1.49, 1.24, 0.36], [6.83, 6.11, 0.75], [10.52, 0.19, 2.85], [6.17, 0.96, 4.47], [3.8, 4.14, 0.26], [3.0, 7.55, 2.44], [1.59, 9.12, 3.84], [9.94, 7.65, 3.46], [8.9, 9.59, 0.74], [3.84, 6.65, 9.9], [1.22, 5.48, 2.3], [9.77, 4.45, 9.88], [5.19, 3.41, 6.15], [7.23, 6.12, 8.53], [3.57, 0.89, 6.51], [1.35, 6.52, 10.38], [0.79, 0.2, 5.6], [3.7, 3.14, 3.03]], "Y": [[8.06, 7.9, 2.19], [8.56, 0.75, 1.93], [8.95, 6.35, 5.24], [8.03, 8.87, 7.76]]}}, "density": {"method": "The volume that VASP's r²SCAN+rVV10 gave after the learned potential's quench.", "known_error": "It was 4% from the measured density (root mean square) in 45 oxide glasses and dense films.", "g_per_cm3": 9.0}, "thermal_conductivity": {"method": "Calculated by the harmonic theory of Allen and Feldman, in r²SCAN+rVV10 without spin, by our plane-wave PAW DFT code. That relaxed the cell's atoms again at its volume, to 0.003 eV/Å, and found its force constants by perturbation theory, at 500 eV and Γ. They were interpolated to 4×4×4 wavevectors, with the long-ranged forces of the Born charges. A mode's diffusivity sums its couplings to the others by the heat flux, and we gave that sum's delta function a Gaussian's standard deviation of 1.1 meV, which is four spacings of the lower half of the modes. The modes have Bose–Einstein statistics, and the structure is frozen at every temperature. Anharmonicity, the long free paths of sound waves, any electrons' heat and a film's interfaces are left out.", "known_error": "It usually reads low, and it failed its check on films. For about 55 bulk oxide glasses at room temperature, it gave a median 0.8 of the measured value, and 0.65 to 1.1 for eight in ten. About a quarter of those were measured as diffusivities, which we multiplied by our own heat capacities. For 19 oxide and nitride films the median was 0.8 too, but that range was 0.5 to 1.6, and it predicted the changes between one laboratory's films no better than assuming none. In–Zn and In–Ga–Zn oxides read 0.45 to 0.75, and no oxide of Hf or Zr could be checked. Other temperatures are nearly unchecked, and the cold values can be much lower still, as Si₃N₄'s was at 100 K.", "cautions": ["Some of these results are doubtful; see the notes after them."], "at_300_k_w_per_m_k": 0.839, "along_x_y_and_z_at_300_k_w_per_m_k": [0.828, 0.802, 0.887], "by_temperature_w_per_m_k": {"100 K": 0.419, "150 K": 0.573, "200 K": 0.691, "250 K": 0.777, "300 K": 0.839, "400 K": 0.917, "500 K": 0.96, "600 K": 0.985}, "notes_on_the_results": {"cautions": ["In this cell, some interpolated modes away from Γ are imaginary, and are left out."]}}, "dielectric_response": {"method": "Perturbation theory in r²SCAN+rVV10 by our DFT code, on a shifted 2×2×2 mesh, with the ions' part from the harmonic modes at Γ. One soft mode can dominate that part in a cell.", "known_error": "These weren't themselves checked against measurements. In 356 oxide cells both constants were a median 2% above those of a method in VASP, whose static constant erred by about 25% against measured oxides. That one was 1.6 to 1.8 times too high for five of nine films with much La or Zr, and only 0.4 to 0.6 of the four highest measured constants, those of Nb₂O₅, SrTa₂O₆, LaLuO₃ and a bismuth borate.", "electronic_dielectric_constant": 4.33, "static_dielectric_constant": 21.1, "mean_born_charges_e": {"Hf": 4.97, "O": -2.5, "Y": 4.01}}, "notes_on_the_results": {"remarks": ["1 of the 6 melts showed Bragg peaks at first, and ended amorphous only when cooled again, faster."]}, "run_times": ["r²SCAN+rVV10 relaxation, perturbation theory with a field and Allen–Feldman sums in our DFT code (97 atoms): 881 s on 16 vCPUs (AMD EPYC)."]}